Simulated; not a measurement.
{"formula": "Li3BiI6", "space_group": "C2", "property": "effective masses", "method": {"name": "r²SCAN+rVV10 without spin–orbit coupling or phonons, as the bare bands' conductivity masses, averaged over each edge's carriers at 300 K", "program": "The DFT code and BoltzTraP2 26.3.1", "known_error": "Without spin–orbit coupling, masses in compounds of Tl, Pb, Bi, Po or At can be far off, and in our tests on two lead chalcogenides were about four times the measured ones or more."}, "notes": ["A carrier's mass is the harmonic mean over directions.", "The distance to the next band is the least at one k-point, among the states within 0.1 eV of the edge.", "Spin–orbit coupling on its heavy atoms can change the masses markedly.", "Coordinates of k are in the reciprocal axes of the conventional cell.", "The remaining notes are on the crystal's structure and ground state.", "Without spin–orbit coupling, the gap in r²SCAN+rVV10 of a compound of Pb, Bi or Po can be far wider than the real one, as it is in PbTe and Bi₂Te₃.", "With spin–orbit coupling a gap in r²SCAN+rVV10 is usually too narrow, so it needn't be nearer the real one than the gap without."], "structure": {"cell": {"a": 7.403, "b": 12.886, "c": 7.391, "beta": 109.22}, "sites": [["Li", "2a", 0, 0, 0], ["Li", "2a", 0, 0.3424, 0], ["Li", "2b", 0, 0.5187, 0.5], ["Bi", "2a", 0, 0.6691, 0], ["I", "4c", 0.2462, 0.5001, 0.2569], ["I", "4c", 0.2394, 0.1666, 0.2495], ["I", "4c", 0.2461, 0.3425, 0.7556]], "relaxed_in": "r²SCAN+rVV10", "starting_structure": "a calculated one, made by putting other elements into a structure from the Materials Project or the Crystallography Open Database and relaxing it with the learned potential PET-OMat"}, "values": {"electron_mass_mₑ": 0.95, "electron_masses_by_direction_mₑ": {"at 3° from [101]": 0.42, "along b": 1.9, "at 3° from [10−1]": 3.7}, "electron_density_of_states_mass_mₑ": 2.7, "effective_density_of_conduction_states_at_300_K_per_cm3": 1.1e+20, "conduction_bottom_at": "zone-boundary point k = (0.5, 0.5, −0.5)", "distance_to_the_next_conduction_band_eV": 0.21, "hole_mass_mₑ": 1.1, "hole_masses_by_direction_mₑ": {"at 7° from a": 0.78, "at 7° from the normal to the ab plane": 1.1, "along b": 1.6}, "hole_density_of_states_mass_mₑ": 2.4, "effective_density_of_valence_states_at_300_K_per_cm3": 9.1e+19, "valence_top_at": "near k = (0.21, 0.17, 0.14)", "distance_to_the_next_valence_band_eV": 0.11}, "ground_state": {"method": "r²SCAN+rVV10", "program": "dft", "energy_above_hull_meV_per_atom": 8, "magnetic_order": "none"}, "run_times": {"this_property": ["r²SCAN+rVV10 single point with band energies, 5 runs (10 atoms, 3×3×3 k-mesh): from 10 s (bands at 55 k-points) to 49 s (bands at 320 k-points) on 16 vCPUs (Intel Xeon), summing to 2.6 min.", "r²SCAN+rVV10 single point with band energies (10 atoms, 3×3×3 k-mesh, bands at 1 k-point): 14 s on 4 vCPUs (Intel Xeon).", "BoltzTraP2, band interpolation and Boltzmann transport (10 atoms, 8 bands, 558 irreducible k-points): 6 s on 4 vCPUs (AMD EPYC).", "Together these used 43 vCPU-minutes."]}}